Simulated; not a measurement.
{"formula": "Cu2CdGeS4", "space_group": "Pmn2_1", "property": "the band gap in the modified Becke–Johnson potential, a semilocal stand-in for a hybrid", "method": {"name": "the mBJ potential, starting from the crystal as relaxed in r²SCAN", "program": "VASP 6.6.1", "run_in": "mBJ", "in_general": "Tran and Blaha's potential (2009) is made for gaps. It is self-consistent on the ground state's structure and magnetic order, without spin–orbit coupling. In our tests against measured gaps, it erred by 0.2 eV without bias for 29 common s–p semiconductors, where r²SCAN was 0.55 too low. mBJ averaged 0.7 too low for wide-gap insulators, 0.4 for empty d shells and 1.3 for copper(I). Open d shells can be far off. VASP gives the potential and its levels, and our own scripts find the band edges.", "caveats": ["The authors of mBJ fitted its two parameters to the measured band gaps of 23 solids, and this crystal may have been among them."]}, "values": {"band_gap_in_mBJ_in_eV": 1.22, "excess_of_the_least_direct_gap_over_the_band_gap_in_mBJ_in_eV": 0}, "structure": {"cell": {"a": 7.698, "b": 6.536, "c": 6.293}, "sites": [["Cu", "4b", 0.2494, 0.172, 0], ["Cd", "2a", 0, 0.3423, 0.498], ["Ge", "2a", 0, 0.6776, 0.9958], ["S", "2a", 0, 0.3451, 0.9027], ["S", "2a", 0, 0.7047, 0.3523], ["S", "4b", 0.2304, 0.8449, 0.863]], "relaxed_in": "r²SCAN", "starting_structure": "a measured one from the Crystallography Open Database"}, "notes_on_the_results": {"notes": ["Band gap in mBJ, by VASP, on the structure that r²SCAN gave: 1.22 eV, direct, at Γ.", "The potential's strength c, which follows from the cell's mean of |∇ρ|/ρ, is 1.27. Becke and Johnson's own potential has c = 1.", "Band gap in r²SCAN itself, by our DFT code in the ground state: 0.81 eV, direct, at Γ."]}, "run_times": {"this_calculation": ["VASP, mBJ ground state and band-edge search (16 atoms, 72 k-points): 7.1 min on 16 vCPUs (AMD EPYC)."]}}